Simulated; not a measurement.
{"formula": "Ti6Ga2N", "space_group": "P4/mmm", "property": "plasma frequency and Fermi velocity", "method": {"name": "r²SCAN", "program": "The DFT code and BoltzTraP2 26.3.1", "known_error": "In our tests on 28 metals, its plasma frequencies missed the measured ones by 13% in the median and were mostly too high, most of all in the magnets Fe and FeSn, at 1.7 and 2.6 times the measured."}, "notes": ["BoltzTraP2 interpolated the bands from 540 irreducible k-points. The sums over the Fermi surface are at 300 K, without spin–orbit coupling. The plasma frequency is Drude's, unscreened. All electrons are taken to have one mean free path λ, which isn't calculated. Correlations that make electrons heavier are left out.", "These are the figures of the magnetic order that is given, and can change much with that order.", "The remaining notes are on the crystal's structure and ground state.", "r²SCAN can give a metal moments that are too large, or that the real one lacks, and can choose the wrong order."], "values": {"plasma_frequency_eV": 2.22, "rms_fermi_velocity_1e5_m_per_s": 1.88, "resistivity_times_mean_free_path_1e-16_ohm_m2": 20.0, "lowest_plasma_frequency_eV": 1.99, "highest_plasma_frequency_eV": 2.32, "resistivity_times_mean_free_path_along_best_axis_1e-16_ohm_m2": 18.1, "resistivity_times_mean_free_path_along_worst_axis_1e-16_ohm_m2": 25.1}, "structure": {"cell": {"a": 4.098, "c": 7.951}, "sites": [["Ti", "2e", 0, 0.5, 0.5], ["Ti", "2f", 0, 0.5, 0], ["Ti", "2g", 0, 0, 0.2622], ["Ga", "2h", 0.5, 0.5, 0.253], ["N", "1a", 0, 0, 0]], "relaxed_in": "r²SCAN", "starting_structure": "a calculated one, made by putting other elements into a structure from the Materials Project or the Crystallography Open Database and relaxing it with the learned potential PET-OMat"}, "ground_state": {"method": "r²SCAN", "program": "dft", "energy_above_hull_meV_per_atom": 54, "magnetic_order": "antiferromagnetic"}, "notes_on_the_results": {"notes": ["The plasma frequency is 2.32 eV in the ab plane and 1.99 along c, with a root mean square of 2.22. On their own k-mesh, these sums have 0.79 states per eV and atom at the Fermi level.", "The resistivity times λ is 18.1 × 10⁻¹⁶ Ω m² in the ab plane and 25.1 along c, with a harmonic mean of 20.0."]}, "run_times": {"this_property": ["r²SCAN single point with band energies, 7 runs (18 atoms, 324 k-points, spin-polarised): from 25 s (bands at 40 k-points) to 1.7 min (bands at 320 k-points) on 16 vCPUs (AMD EPYC), summing to 6.8 min.", "BoltzTraP2, band interpolation and Boltzmann transport, 4 runs (18 atoms, 24 bands): from 5 s (90 irreducible k-points) to 7 s (540 irreducible k-points) on 4 vCPUs (AMD EPYC), summing to 25 s.", "Together these used 1.8 vCPU-hours."]}}